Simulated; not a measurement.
{"formula": "CsK2As", "space_group": "Fm-3m", "property": "spin–orbit splittings at the band edges", "method": {"name": "r²SCAN with spin–orbit coupling", "program": "our DFT code", "known_error": "In our tests on 11 semiconductors with no atom heavier than tellurium, r²SCAN's split-off energies were typically 5% under the measured ones (in Carrier and Wei, arXiv:cond-mat/0403409), while its gaps are usually too narrow, and its spin splittings have had only one test against measurement (Sakano et al., arXiv:1205.3005)."}, "notes": ["The bands, and so the gap, were made self-consistent with spin–orbit coupling, with no atom moved.", "The crystal has an inversion, which with time reversal keeps every level twofold, so no band's spins are split.", "The remaining notes are on the crystal's structure and ground state.", "The gap in r²SCAN+rVV10 is typically 20 to 30% too narrow, by our tests."], "caution": "The crystal's structure or ground state is in some doubt; see the notes after the results.", "values": {"r²SCAN_gap_without_the_coupling_eV": 1.65, "r²SCAN_gap_with_the_coupling_eV": 1.58, "valence_top_at": "X", "conduction_bottom_at": "Γ", "valence_spin_splitting_meV": 0, "valence_spin_splitting_coefficient_α_eV_Å": 0, "conduction_spin_splitting_meV": 0, "conduction_spin_splitting_coefficient_α_eV_Å": 0}, "structure": {"cell": {"a": 8.183}, "sites": [["Cs", "4a", 0, 0, 0], ["K", "8c", 0.25, 0.25, 0.25], ["As", "4b", 0.5, 0.5, 0.5]], "relaxed_in": "r²SCAN+rVV10", "starting_structure": "a calculated one from the Alexandria database"}, "ground_state": {"method": "r²SCAN+rVV10", "program": "our DFT code", "energy_above_hull_meV_per_atom": 0, "magnetic_order": "none"}, "repeats": [{"of": "a study of the band edges with spin–orbit coupling", "report": ["VASP calculated the crystal again in r²SCAN with spin–orbit coupling, self-consistently and with no atom moved. VASP's levels were taken at the k-points of our DFT code's edges. The bands without the coupling are our DFT code's.", "Band gap with the coupling: 1.58 eV, indirect, from X to Γ. At the conduction edge's k-point the direct gap is only 9.1 meV wider.", "Without the coupling, neither edge is a threefold level that lies clear of the other bands, so no split-off energy is given.", "The crystal has an inversion, which with time reversal keeps every level twofold, so no band's spins are split."]}], "notes_on_the_results": {"notes": ["Without the coupling, neither edge is a threefold level that lies clear of the other bands, so no split-off energy is given.", "The remaining notes are on the crystal's structure and ground state.", "Learned potentials relaxed some other structures of this formula and put them higher, and DFT didn't calculate them, so one may still be lower."]}, "run_times": {"this_property": ["Our DFT code, r²SCAN single point, 2 runs (4 atoms): 5 s (4×4×4 k-mesh) and 5 s (7×7×7 k-mesh) on 4 vCPUs.", "Our DFT code, r²SCAN single point with band energies, 6 runs (4 atoms, 4×4×4 k-mesh): from 4 s (bands at 12 k-points) to 6 s (bands at 33 k-points) on 4 vCPUs (Intel Xeon), summing to 28 s.", "Our DFT code, r²SCAN+SOC single point with band energies (4 atoms, 4×4×4 k-mesh, with a search for the band edges over many further k-points): 4 s on 16 vCPUs (AMD EPYC).", "Together these used 3.6 vCPU-minutes."]}}